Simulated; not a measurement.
{"material": "Pd₂Ga on Si(111)", "family": "metallic compounds on silicon and germanium", "design": {"semiconductor": "Si", "face": "(111)", "contact": "Pd2Ga"}, "name": "Pd₂Ga on Si(111)", "semiconductor": "Si", "semiconductor_face": "(111)", "contact": "Pd2Ga", "contact_structure": "relaxed from COD 8102983", "contact_space_group": "Pnma", "spin": "none, so any magnetic order is left out", "terminating_element": null, "segregated_element": null, "method": "Periodic cells of alternating semiconductor and contact, each with two interfaces and its own orientation of the contact, which takes the strain. The learned potential PET-MAD chose each cell's endings and arrangement. Our DFT code then relaxed all but the semiconductor's middle in r²SCAN (PAW, 480 eV). A barrier joins r²SCAN's Fermi level to the bulk's HSE06 band edges through the electrostatic potential in that middle, with spin–orbit coupling in the valence edge. It and the interface energy are means of the cell's two interfaces. The interface energy is against the bulk semiconductor and the strained contact, whose strain energy is the learned potential's, at the chemical potentials given, which are in the middle of any range that is left free, and against the pure element for any added atoms. That with no reservoir has each cell at the potentials that favour it least, of those that the two crystals allow. A relaxation has settled once its forces are under 0.12 eV/Å and the next step promises under 0.03 eV, or once they are under 0.35 eV/Å and two steps have gained under 0.03 eV.", "check_against_measurements": {"summary": "This method failed its comparison with measurements on such contacts. Against published barriers of 12 compound contacts on Si and Ge, half of them sputtered nitrides and most with one reading, it was 0.30 eV off (root mean square). The difference between two contacts was 0.36 eV off, which is worse than the 0.26 eV of predicting none, and had the right sign in only 7 of 18 pairs that differ by 0.2 eV or more. Three of the nitrides, including the worst miss, had an amorphous layer at the interface, which the calculation lacks, but it fails without them too. SiGe and interface energies are unchecked. So these values are this method's, and aren't known to be a real contact's.", "properties": {}}, "notes": ["every interface is clean and at 0 K; the search lets the outer 3 to 4 Å of each crystal mix, which for a reactive metal can take up most or all of the contact, as that may be only 11 Å thick", "the search is short and can miss the lowest arrangement, and the barriers have no image lowering or band bending", "the k-mesh is shifted to leave out the zone's centre, so states at a band's very edge aren't sampled; a negative barrier means that the Fermi level lies in the band, and its size is rough", "VASP supplied the band edges' small steps from the k-mesh to the true extrema, and the spin–orbit shift"], "caution": "Some of these results are doubtful; see the notes after them.", "electron_barrier_eV": 0.61, "hole_barrier_eV": 0.51, "hse06_band_gap_eV": 1.12, "interface_energy_J_per_m2": 0.35, "interface_energy_with_no_reservoir_J_per_m2": 0.83, "values_are": "means over the cells", "cells_without_a_result": 0, "barrier_standard_error_eV": 0.1, "barrier_standard_error_is": "from the 0.14 eV by which such a contact's cells usually scatter", "chemical_potentials_against_the_elements_eV": {"Si": 0.0, "Pd": -0.49, "Ga": -0.98}, "cells": [{"contact_face": "(001)", "contact_strains_percent": [4.0, -4.0], "area_angstrom2": 89.7, "formula": "Ga32Pd76Si98", "electron_barrier_eV": 0.64, "hole_barrier_eV": 0.48, "interface_energy_J_per_m2": 0.34, "rough_electron_barriers_at_the_semiconductors_upper_and_lower_faces_from_the_field_in_its_middle_eV": [0.75, 0.53], "depth_of_the_deepest_atom_whose_bonding_differs_from_the_bulks_angstrom": 4.0, "k_mesh": [4, 2, 1], "largest_force_eV_per_angstrom": 0.098, "relaxation_settled": true, "thickest_mixed_layer_angstrom": 1.7, "contact_atoms": 108, "contact_atoms_over_3.6_angstrom_from_the_semiconductors": 71, "structure_from_the_learned_potential": {"lattice_angstrom": [[0.0, 6.662, 0.0], [-13.463, -3.331, 0.0], [-2.241, -3.792, 39.155]], "species": ["Ga", "Ga", "Ga", "Ga", "Pd", "Pd", "Pd", "Pd", "Ga", "Pd", "Pd", "Pd", "Ga", "Ga", "Ga", "Pd", "Pd", "Pd", "Pd", "Pd", "Pd", "Si", "Pd", "Si", "Si", "Si", "Pd", "Si", "Si", "Si", "Pd", "Pd", "Pd", "Si", "Si", "Si", "Si", "Si", "Si", "Si", "Si", "Si", "Si", "Si", "Si", "Si", "Si", "Si", "Si", "Si", "Si", "Si", "Si", "Si", "Si", "Si", "Si", "Si", "Si", "Si", "Si", "Si", "Si", "Si", "Si", "Si", "Si", "Si", "Si", "Si", "Si", "Si", "Si", "Si", "Si", "Si", "Si", "Si", "Si", "Si", "Si", "Si", "Si", "Si", "Si", "Si", "Si", "Si", "Si", "Si", "Si", "Si", "Si", "Si", "Si", "Si", "Si", "Si", "Si", "Si", "Si", "Si", "Si", "Si", "Si", "Si", "Si", "Si", "Si", "Si", "Si", "Si", "Si", "Si", "Si", "Si", "Si", "Pd", "Si", "Pd", "Si", "Si", "Pd", "Si", "Si", "Si", "Si", "Pd", "Pd", "Pd", "Pd", "Pd", "Pd", "Pd", "Ga", "Ga", "Ga", "Ga", "Pd", "Pd", "Pd", "Pd", "Pd", "Pd", "Pd", "Pd", "Ga", "Ga", "Ga", "Ga", "Pd", "Pd", "Pd", "Pd", "Pd", "Pd", "Pd", "Pd", "Ga", "Ga", "Ga", "Ga", "Pd", "Pd", "Pd", "Pd", "Pd", "Pd", "Pd", "Pd", "Ga", "Ga", "Ga", "Ga", "Pd", "Pd", "Pd", "Pd", "Pd", "Pd", "Pd", "Pd", "Ga", "Ga", "Ga", "Ga", "Pd", "Pd", "Pd", "Pd", "Pd", "Pd", "Pd", "Pd", "Ga", "Ga", "Ga", "Ga", "Pd", "Pd", "Pd", "Pd", "Pd", "Pd", "Pd", "Pd"], "cartesian_positions_angstrom": [[-8.653, 1.816, -14.689], [-12.16, -0.871, -14.52], [-5.26, 4.57, -14.293], [-1.99, -0.098, -14.335], [-3.936, 2.451, -14.341], [-0.129, 4.654, -14.218], [-10.44, 3.885, -14.2], [-7.074, 0.007, -13.978], [-1.997, 3.402, -13.288], [-13.277, -2.789, -13.226], [-10.234, -0.181, -13.073], [-6.447, 2.76, -13.022], [-8.37, -1.974, -12.953], [-4.696, 0.653, -12.887], [-11.636, 2.001, -12.714], [-9.054, 2.197, -12.266], [-2.365, 1.326, -11.734], [-1.566, 5.382, -11.726], [-13.316, -0.539, -11.745], [-6.045, -1.172, -11.679], [-3.949, 3.694, -11.584], [-7.124, 0.985, -11.477], [-11.02, -2.513, -11.261], [-11.156, -0.153, -10.791], [-0.106, 0.521, -10.814], [-3.663, -0.711, -10.757], [-8.69, -0.58, -10.652], [-6.281, 3.373, -10.553], [-1.814, 3.362, -10.488], [-8.666, 3.672, -10.369], [-5.018, 1.267, -10.281], [-12.806, 1.631, -10.082], [-10.014, 1.701, -9.771], [-7.765, -0.095, -8.398], [-13.428, -3.242, -8.371], [-3.821, -0.089, -8.369], [-11.523, 0.111, -8.28], [-5.748, 3.24, -8.247], [-1.909, 3.303, -8.168], [-9.57, 3.388, -8.088], [-5.803, 0.994, -7.553], [-0.006, 4.508, -7.485], [-11.53, -2.138, -7.491], [-1.931, 1.058, -7.486], [-3.857, 4.391, -7.466], [-7.618, 4.435, -7.418], [-9.549, 1.088, -7.41], [-7.693, 4.442, -5.104], [-3.846, 4.442, -5.104], [-5.77, 1.11, -5.104], [0.0, 4.442, -5.104], [-1.923, 1.11, -5.104], [-9.616, 1.11, -5.104], [-11.539, -2.221, -5.104], [-5.77, -1.11, -4.318], [-1.923, 5.552, -4.318], [-3.846, 2.221, -4.318], [-11.539, 2.221, -4.318], [0.0, 2.221, -4.318], [-7.693, 2.221, -4.318], [-9.616, -1.11, -4.318], [-5.77, -1.11, -1.963], [-1.923, 5.552, -1.963], [-3.846, 2.221, -1.963], [-11.539, 2.221, -1.963], [0.0, 2.221, -1.963], [-7.693, 2.221, -1.963], [-9.616, -1.11, -1.963], [-3.846, 0.0, -1.178], [0.0, 6.662, -1.178], [-1.923, 3.331, -1.178], [-9.616, 3.331, -1.178], [-11.539, 0.0, -1.178], [-5.77, 3.331, -1.178], [-7.693, 0.0, -1.178], [-3.846, 0.0, 1.178], [0.0, 6.662, 1.178], [-1.923, 3.331, 1.178], [-9.616, 3.331, 1.178], [-11.539, 0.0, 1.178], [-5.77, 3.331, 1.178], [-7.693, 0.0, 1.178], [-1.923, 1.11, 1.963], [-11.539, -2.221, 1.963], [0.0, 4.442, 1.963], [-7.693, 4.442, 1.963], [-9.616, 1.11, 1.963], [-3.846, 4.442, 1.963], [-5.77, 1.11, 1.963], [-1.923, 1.11, 4.318], [-11.539, -2.221, 4.318], [0.0, 4.442, 4.318], [-7.693, 4.442, 4.318], [-9.616, 1.11, 4.318], [-3.846, 4.442, 4.318], [-5.77, 1.11, 4.318], [0.0, 2.221, 5.104], [-9.616, -1.11, 5.104], [-11.539, 2.221, 5.104], [-5.77, -1.11, 5.104], [-7.693, 2.221, 5.104], [-1.923, 5.552, 5.104], [-3.846, 2.221, 5.104], [-7.7, 2.212, 7.424], [-9.651, -1.092, 7.435], [-5.768, -1.191, 7.489], [-1.933, 5.591, 7.495], [-11.592, 2.229, 7.427], [-13.394, -1.07, 7.518], [-3.863, 2.188, 7.517], [-9.642, 3.336, 8.109], [-7.703, -0.025, 8.124], [-1.905, 3.345, 8.204], [-0.001, 0.038, 8.323], [-3.905, -0.045, 8.362], [-5.824, 3.24, 8.41], [-11.448, 0.08, 8.387], [-5.262, 1.466, 10.311], [-10.259, 3.172, 10.34], [-12.615, 2.77, 10.488], [-7.509, 0.303, 10.399], [-1.744, 3.323, 10.538], [-8.465, -1.953, 10.786], [-10.941, 0.707, 10.744], [-3.88, -0.454, 10.782], [-6.471, 3.455, 10.886], [-0.385, 1.361, 11.074], [-4.052, 3.871, 11.324], [-1.672, 5.628, 11.406], [-11.237, -1.63, 11.537], [-8.692, 1.887, 11.584], [-6.106, -0.896, 11.874], [-2.769, 1.48, 11.969], [-13.13, 0.427, 11.958], [-5.338, 1.363, 12.967], [-12.129, 2.797, 13.04], [-8.953, -1.283, 13.078], [-2.103, 3.757, 13.181], [-10.585, 0.679, 13.254], [-7.001, 3.353, 13.249], [-3.724, 5.845, 13.359], [-0.305, 1.463, 13.422], [-7.542, 0.59, 14.076], [-0.822, 5.55, 14.356], [-4.238, 3.145, 14.333], [-11.01, -1.971, 14.402], [-9.199, 2.499, 14.52], [-12.609, 0.037, 14.648], [-5.859, 5.129, 14.627], [-2.458, 0.878, 14.688], [-1.552, 3.09, 15.546], [-11.641, 2.245, 15.507], [-4.92, 0.646, 15.469], [-8.286, -1.894, 15.425], [-13.349, -2.349, 16.143], [-9.932, 0.188, 15.991], [-3.239, 5.195, 16.078], [-6.625, 2.689, 15.992], [-4.194, 2.961, 16.899], [-0.791, 5.419, 16.931], [-7.514, 0.452, 16.787], [-10.874, -2.048, 16.915], [-2.561, 1.004, 17.223], [-12.605, 0.148, 17.191], [-5.904, 5.157, 17.179], [-9.247, 2.659, 17.131], [-2.069, 3.631, 18.262], [-12.104, 2.775, 18.261], [-5.423, 1.132, 18.216], [-8.734, -1.365, 18.195], [-0.417, 1.691, 18.548], [-10.458, 0.839, 18.476], [-3.785, 5.836, 18.536], [-7.133, 3.322, 18.487], [-4.712, 3.591, 19.37], [-1.323, 6.101, 19.362], [-8.05, 1.096, 19.343], [-11.408, -1.377, 19.322], [-3.024, 1.509, 19.966], [-13.121, 0.669, 19.948], [-6.366, -0.968, 19.936], [-9.715, 3.2, 19.926], [-2.098, 3.742, 20.797], [-12.17, 2.884, 20.809], [-5.463, 1.256, 20.799], [-8.795, -1.209, 20.765], [-0.333, 1.522, 21.082], [-10.442, 0.736, 21.061], [-3.714, 5.692, 21.087], [-7.099, 3.211, 21.066], [-4.228, 3.05, 22.134], [-0.851, 5.562, 22.114], [-7.535, 0.575, 22.183], [-10.975, -1.899, 22.013], [-2.491, 0.847, 22.39], [-12.571, 0.055, 22.408], [-5.854, 5.055, 22.346], [-9.208, 2.528, 22.439], [-1.552, 3.066, 23.21], [-11.63, 2.284, 23.305], [-4.895, 0.658, 23.362], [-8.409, -1.891, 23.236], [-13.329, -2.362, 23.821], [-9.88, 0.304, 23.85], [-3.362, 5.052, 23.854], [-6.581, 2.778, 23.824]]}, "structure_relaxed_in_r2scan": {"lattice_angstrom": [[0.0, 6.662, 0.0], [-13.463, -3.331, 0.0], [-2.142, -3.823, 39.157]], "species": ["Ga", "Ga", "Ga", "Ga", "Pd", "Pd", "Pd", "Pd", "Ga", "Pd", "Pd", "Pd", "Ga", "Ga", "Ga", "Pd", "Pd", "Pd", "Pd", "Pd", "Pd", "Si", "Pd", "Si", "Si", "Si", "Pd", "Si", "Si", "Si", "Pd", "Pd", "Pd", "Si", "Si", "Si", "Si", "Si", "Si", "Si", "Si", "Si", "Si", "Si", "Si", "Si", "Si", "Si", "Si", "Si", "Si", "Si", "Si", "Si", "Si", "Si", "Si", "Si", "Si", "Si", "Si", "Si", "Si", "Si", "Si", "Si", "Si", "Si", "Si", "Si", "Si", "Si", "Si", "Si", "Si", "Si", "Si", "Si", "Si", "Si", "Si", "Si", "Si", "Si", "Si", "Si", "Si", "Si", "Si", "Si", "Si", "Si", "Si", "Si", "Si", "Si", "Si", "Si", "Si", "Si", "Si", "Si", "Si", "Si", "Si", "Si", "Si", "Si", "Si", "Si", "Si", "Si", "Si", "Si", "Si", "Si", "Si", "Pd", "Si", "Pd", "Si", "Si", "Pd", "Si", "Si", "Si", "Si", "Pd", "Pd", "Pd", "Pd", "Pd", "Pd", "Pd", "Ga", "Ga", "Ga", "Ga", "Pd", "Pd", "Pd", "Pd", "Pd", "Pd", "Pd", "Pd", "Ga", "Ga", "Ga", "Ga", "Pd", "Pd", "Pd", "Pd", "Pd", "Pd", "Pd", "Pd", "Ga", "Ga", "Ga", "Ga", "Pd", "Pd", "Pd", "Pd", "Pd", "Pd", "Pd", "Pd", "Ga", "Ga", "Ga", "Ga", "Pd", "Pd", "Pd", "Pd", "Pd", "Pd", "Pd", "Pd", "Ga", "Ga", "Ga", "Ga", "Pd", "Pd", "Pd", "Pd", "Pd", "Pd", "Pd", "Pd", "Ga", "Ga", "Ga", "Ga", "Pd", "Pd", "Pd", "Pd", "Pd", "Pd", "Pd", "Pd"], "cartesian_positions_angstrom": [[-8.682, 1.766, -14.695], [-12.187, -0.865, -14.549], [-5.368, 4.595, -14.332], [-1.986, -0.078, -14.394], [-3.992, 2.51, -14.337], [-0.186, 4.679, -14.22], [-10.506, 3.885, -14.219], [-7.132, -0.029, -13.898], [-2.059, 3.47, -13.259], [-13.285, -2.777, -13.229], [-10.291, -0.212, -13.056], [-6.485, 2.753, -13.06], [-8.444, -2.026, -12.934], [-4.692, 0.72, -12.834], [-11.679, 1.986, -12.703], [-9.102, 2.152, -12.28], [-2.354, 1.33, -11.794], [-1.574, 5.376, -11.636], [-13.27, -0.522, -11.73], [-5.995, -1.137, -11.609], [-3.939, 3.701, -11.495], [-7.113, 0.996, -11.46], [-10.974, -2.491, -11.28], [-11.136, -0.158, -10.739], [-0.083, 0.543, -10.833], [-3.69, -0.626, -10.769], [-8.683, -0.584, -10.668], [-6.306, 3.356, -10.637], [-1.786, 3.31, -10.477], [-8.684, 3.67, -10.379], [-5.053, 1.349, -10.083], [-12.772, 1.665, -10.075], [-9.972, 1.71, -9.754], [-7.753, -0.095, -8.394], [-13.421, -3.252, -8.366], [-3.809, -0.095, -8.361], [-11.523, 0.107, -8.259], [-5.74, 3.219, -8.264], [-1.92, 3.283, -8.161], [-9.582, 3.378, -8.066], [-5.811, 0.977, -7.529], [-0.015, 4.492, -7.486], [-11.533, -2.146, -7.484], [-1.929, 1.043, -7.481], [-3.856, 4.386, -7.468], [-7.618, 4.422, -7.435], [-9.547, 1.072, -7.405], [-7.693, 4.442, -5.104], [-3.846, 4.442, -5.104], [-5.77, 1.11, -5.104], [0.0, 4.442, -5.104], [-1.923, 1.11, -5.104], [-9.616, 1.11, -5.104], [-11.539, -2.221, -5.104], [-5.77, -1.11, -4.318], [-1.923, 5.552, -4.318], [-3.846, 2.221, -4.318], [-11.539, 2.221, -4.318], [0.0, 2.221, -4.318], [-7.693, 2.221, -4.318], [-9.616, -1.11, -4.318], [-5.77, -1.11, -1.963], [-1.923, 5.552, -1.963], [-3.846, 2.221, -1.963], [-11.539, 2.221, -1.963], [0.0, 2.221, -1.963], [-7.693, 2.221, -1.963], [-9.616, -1.11, -1.963], [-3.846, 0.0, -1.178], [0.0, 6.662, -1.178], [-1.923, 3.331, -1.178], [-9.616, 3.331, -1.178], [-11.539, 0.0, -1.178], [-5.77, 3.331, -1.178], [-7.693, 0.0, -1.178], [-3.846, 0.0, 1.178], [0.0, 6.662, 1.178], [-1.923, 3.331, 1.178], [-9.616, 3.331, 1.178], [-11.539, 0.0, 1.178], [-5.77, 3.331, 1.178], [-7.693, 0.0, 1.178], [-1.923, 1.11, 1.963], [-11.539, -2.221, 1.963], [0.0, 4.442, 1.963], [-7.693, 4.442, 1.963], [-9.616, 1.11, 1.963], [-3.846, 4.442, 1.963], [-5.77, 1.11, 1.963], [-1.923, 1.11, 4.318], [-11.539, -2.221, 4.318], [0.0, 4.442, 4.318], [-7.693, 4.442, 4.318], [-9.616, 1.11, 4.318], [-3.846, 4.442, 4.318], [-5.77, 1.11, 4.318], [0.0, 2.221, 5.104], [-9.616, -1.11, 5.104], [-11.539, 2.221, 5.104], [-5.77, -1.11, 5.104], [-7.693, 2.221, 5.104], [-1.923, 5.552, 5.104], [-3.846, 2.221, 5.104], [-7.674, 2.229, 7.426], [-9.642, -1.088, 7.432], [-5.747, -1.173, 7.494], [-1.922, 5.582, 7.489], [-11.562, 2.222, 7.424], [-13.38, -1.084, 7.517], [-3.854, 2.193, 7.513], [-9.619, 3.342, 8.098], [-7.695, -0.013, 8.099], [-1.891, 3.332, 8.186], [0.015, 0.016, 8.298], [-3.875, -0.042, 8.357], [-5.799, 3.262, 8.406], [-11.441, 0.069, 8.399], [-5.349, 1.478, 10.332], [-10.275, 3.141, 10.333], [-12.647, 2.782, 10.481], [-7.547, 0.244, 10.393], [-1.707, 3.339, 10.516], [-8.462, -2.011, 10.78], [-10.941, 0.728, 10.76], [-3.887, -0.384, 10.783], [-6.425, 3.498, 10.924], [-0.434, 1.336, 11.098], [-4.024, 3.907, 11.22], [-1.684, 5.625, 11.361], [-11.19, -1.618, 11.507], [-8.684, 1.869, 11.582], [-6.102, -0.896, 11.877], [-2.771, 1.498, 11.998], [-13.123, 0.408, 11.98], [-5.384, 1.39, 12.948], [-12.112, 2.772, 13.029], [-8.959, -1.292, 13.058], [-2.157, 3.799, 13.13], [-10.568, 0.661, 13.257], [-7.03, 3.356, 13.265], [-3.744, 5.85, 13.343], [-0.268, 1.423, 13.428], [-7.547, 0.567, 14.09], [-0.815, 5.521, 14.314], [-4.262, 3.152, 14.316], [-11.019, -1.972, 14.392], [-9.181, 2.462, 14.57], [-12.598, 0.013, 14.655], [-5.863, 5.124, 14.627], [-2.437, 0.834, 14.682], [-1.566, 3.082, 15.464], [-11.656, 2.252, 15.475], [-4.935, 0.667, 15.431], [-8.316, -1.887, 15.409], [-13.34, -2.335, 16.167], [-9.941, 0.192, 16.032], [-3.23, 5.195, 16.087], [-6.646, 2.692, 16.026], [-4.187, 2.952, 16.878], [-0.77, 5.417, 16.889], [-7.509, 0.436, 16.801], [-10.861, -2.069, 16.901], [-2.587, 1.024, 17.196], [-12.621, 0.168, 17.182], [-5.916, 5.166, 17.163], [-9.265, 2.668, 17.163], [-2.047, 3.625, 18.228], [-12.103, 2.767, 18.264], [-5.422, 1.127, 18.214], [-8.733, -1.375, 18.216], [-0.445, 1.703, 18.558], [-10.487, 0.849, 18.492], [-3.806, 5.858, 18.532], [-7.144, 3.339, 18.498], [-4.715, 3.608, 19.331], [-1.35, 6.106, 19.306], [-8.064, 1.11, 19.33], [-11.431, -1.376, 19.291], [-3.039, 1.515, 19.98], [-13.141, 0.678, 19.973], [-6.38, -0.965, 19.957], [-9.738, 3.204, 19.976], [-2.133, 3.76, 20.765], [-12.186, 2.896, 20.806], [-5.478, 1.275, 20.788], [-8.805, -1.206, 20.784], [-0.325, 1.507, 21.085], [-10.426, 0.718, 21.058], [-3.718, 5.695, 21.098], [-7.104, 3.201, 21.08], [-4.259, 3.071, 22.127], [-0.874, 5.57, 22.105], [-7.525, 0.562, 22.191], [-10.99, -1.879, 22.022], [-2.48, 0.846, 22.385], [-12.562, 0.047, 22.408], [-5.851, 5.044, 22.359], [-9.178, 2.486, 22.474], [-1.551, 3.063, 23.168], [-11.614, 2.283, 23.273], [-4.875, 0.668, 23.345], [-8.402, -1.917, 23.249], [-13.301, -2.36, 23.861], [-9.887, 0.294, 23.862], [-3.335, 5.065, 23.894], [-6.553, 2.794, 23.884]]}}, {"contact_face": "(001)", "contact_strains_percent": [5.7, -2.9], "area_angstrom2": 115.3, "formula": "Ga30Pd73Si134", "electron_barrier_eV": 0.57, "hole_barrier_eV": 0.55, "interface_energy_J_per_m2": 0.35, "rough_electron_barriers_at_the_semiconductors_upper_and_lower_faces_from_the_field_in_its_middle_eV": [0.45, 0.69], "depth_of_the_deepest_atom_whose_bonding_differs_from_the_bulks_angstrom": 3.9, "k_mesh": [4, 2, 1], "largest_force_eV_per_angstrom": 0.064, "relaxation_settled": true, "thickest_mixed_layer_angstrom": 2.1, "contact_atoms": 103, "contact_atoms_over_3.6_angstrom_from_the_semiconductors": 56, "structure_from_the_learned_potential": {"lattice_angstrom": [[-1.923, 9.993, 0.0], [-11.539, 0.0, 0.0], [-1.164, -0.489, 35.988]], "species": ["Ga", "Ga", "Ga", "Ga", "Ga", "Pd", "Pd", "Pd", "Pd", "Pd", "Pd", "Ga", "Pd", "Pd", "Ga", "Ga", "Ga", "Ga", "Pd", "Si", "Pd", "Pd", "Pd", "Pd", "Pd", "Pd", "Pd", "Pd", "Si", "Si", "Si", "Si", "Si", "Pd", "Si", "Si", "Pd", "Si", "Pd", "Pd", "Pd", "Si", "Si", "Si", "Si", "Si", "Si", "Si", "Si", "Si", "Si", "Si", "Si", "Si", "Si", "Si", "Si", "Si", "Si", "Si", "Si", "Si", "Si", "Si", "Si", "Si", "Si", "Si", "Si", "Si", "Si", "Si", "Si", "Si", "Si", "Si", "Si", "Si", "Si", "Si", "Si", "Si", "Si", "Si", "Si", "Si", "Si", "Si", "Si", "Si", "Si", "Si", "Si", "Si", "Si", "Si", "Si", "Si", "Si", "Si", "Si", "Si", "Si", "Si", "Si", "Si", "Si", "Si", "Si", "Si", "Si", "Si", "Si", "Si", "Si", "Si", "Si", "Si", "Si", "Si", "Si", "Si", "Si", "Si", "Si", "Si", "Si", "Si", "Si", "Si", "Si", "Si", "Si", "Si", "Si", "Si", "Si", "Si", "Si", "Si", "Si", "Si", "Si", "Si", "Si", "Si", "Si", "Si", "Si", "Si", "Si", "Si", "Si", "Si", "Si", "Si", "Si", "Si", "Pd", "Si", "Pd", "Si", "Si", "Si", "Pd", "Pd", "Si", "Si", "Si", "Pd", "Pd", "Pd", "Pd", "Si", "Pd", "Pd", "Pd", "Ga", "Ga", "Ga", "Ga", "Ga", "Pd", "Pd", "Pd", "Pd", "Pd", "Pd", "Pd", "Pd", "Pd", "Pd", "Ga", "Ga", "Ga", "Ga", "Ga", "Pd", "Pd", "Pd", "Pd", "Pd", "Pd", "Pd", "Pd", "Pd", "Pd", "Ga", "Ga", "Ga", "Ga", "Ga", "Pd", "Pd", "Pd", "Pd", "Pd", "Pd", "Pd", "Pd", "Pd", "Pd", "Ga", "Ga", "Ga", "Ga", "Ga", "Pd", "Pd", "Pd", "Pd", "Pd", "Pd", "Pd", "Pd", "Pd", "Pd"], "cartesian_positions_angstrom": [[-7.327, 3.055, -14.565], [-2.387, 1.336, -14.401], [-10.866, 8.98, -14.21], [-5.733, 7.23, -14.301], [-12.314, 5.384, -14.109], [-11.163, 0.316, -14.184], [-8.069, 8.169, -14.363], [-3.357, 6.197, -14.023], [-4.958, 2.012, -14.243], [-9.674, 3.98, -14.3], [-5.777, 9.644, -13.194], [-2.438, 8.27, -13.004], [-8.758, 1.404, -13.215], [-1.867, 3.43, -12.897], [-8.557, 6.034, -13.305], [-4.29, 4.073, -13.089], [-6.322, 0.24, -13.014], [-11.062, 2.477, -12.763], [-1.427, 0.669, -12.073], [-8.545, 3.704, -12.123], [-5.249, 7.445, -11.7], [-10.667, 5.219, -12.002], [-11.885, 9.334, -11.614], [-6.721, 2.208, -11.506], [-1.858, 5.921, -11.616], [-3.925, 1.939, -11.469], [-9.529, 7.902, -11.825], [-6.437, 5.006, -12.066], [-7.85, 0.122, -10.635], [-4.992, 9.655, -10.692], [-2.641, 3.786, -10.599], [-7.5, 6.978, -10.807], [-11.547, 7.075, -10.69], [-9.368, 2.096, -10.507], [-11.394, 0.753, -10.308], [-3.976, 5.937, -10.464], [-0.377, 3.145, -10.368], [-5.164, 3.702, -10.39], [-7.382, 9.421, -10.813], [-8.407, 4.78, -10.002], [-2.799, 8.382, -10.498], [-9.624, 10.014, -8.268], [-9.668, 3.304, -8.384], [-5.76, 9.921, -8.387], [-7.708, 6.673, -8.342], [-1.89, 3.323, -8.284], [-11.511, 6.726, -8.326], [-1.975, 10.004, -8.115], [-3.85, 6.622, -8.217], [-5.702, 3.351, -8.149], [-5.74, 1.086, -7.506], [-9.615, 1.126, -7.441], [-7.697, 4.423, -7.501], [-1.995, 1.113, -7.449], [-1.912, 7.751, -7.478], [-9.6, 7.792, -7.476], [-11.521, 4.484, -7.517], [-5.777, 7.735, -7.48], [-3.775, 4.43, -7.394], [-7.693, 4.442, -5.104], [-9.616, 7.773, -5.104], [-9.616, 1.11, -5.104], [-3.846, 4.442, -5.104], [-5.77, 7.773, -5.104], [-5.77, 1.11, -5.104], [-11.539, 4.442, -5.104], [-1.923, 7.773, -5.104], [-1.923, 1.11, -5.104], [-5.77, 5.552, -4.318], [-7.693, 8.883, -4.318], [-7.693, 2.221, -4.318], [-1.923, 5.552, -4.318], [-3.846, 8.883, -4.318], [-3.846, 2.221, -4.318], [-9.616, 5.552, -4.318], [-11.539, 8.883, -4.318], [-11.539, 2.221, -4.318], [-5.77, 5.552, -1.963], [-7.693, 8.883, -1.963], [-7.693, 2.221, -1.963], [-1.923, 5.552, -1.963], [-3.846, 8.883, -1.963], [-3.846, 2.221, -1.963], [-9.616, 5.552, -1.963], [-11.539, 8.883, -1.963], [-11.539, 2.221, -1.963], [-3.846, 6.662, -1.178], [-5.77, 9.993, -1.178], [-5.77, 3.331, -1.178], [-11.539, 6.662, -1.178], [-1.923, 9.993, -1.178], [-1.923, 3.331, -1.178], [-7.693, 6.662, -1.178], [-9.616, 9.993, -1.178], [-9.616, 3.331, -1.178], [-3.846, 6.662, 1.178], [-5.77, 9.993, 1.178], [-5.77, 3.331, 1.178], [-11.539, 6.662, 1.178], [-1.923, 9.993, 1.178], [-1.923, 3.331, 1.178], [-7.693, 6.662, 1.178], [-9.616, 9.993, 1.178], [-9.616, 3.331, 1.178], [-1.923, 7.773, 1.963], [-1.923, 1.11, 1.963], [-3.846, 4.442, 1.963], [-9.616, 7.773, 1.963], [-9.616, 1.11, 1.963], [-11.539, 4.442, 1.963], [-5.77, 7.773, 1.963], [-5.77, 1.11, 1.963], [-7.693, 4.442, 1.963], [-1.923, 7.773, 4.318], [-1.923, 1.11, 4.318], [-3.846, 4.442, 4.318], [-9.616, 7.773, 4.318], [-9.616, 1.11, 4.318], [-11.539, 4.442, 4.318], [-5.77, 7.773, 4.318], [-5.77, 1.11, 4.318], [-7.693, 4.442, 4.318], [-11.539, 8.883, 5.104], [-11.539, 2.221, 5.104], [-1.923, 5.552, 5.104], [-7.693, 8.883, 5.104], [-7.693, 2.221, 5.104], [-9.616, 5.552, 5.104], [-3.846, 8.883, 5.104], [-3.846, 2.221, 5.104], [-5.77, 5.552, 5.104], [-11.541, 8.876, 7.392], [-7.66, 2.173, 7.43], [-9.687, 5.572, 7.446], [-3.852, 8.892, 7.458], [-7.673, 8.838, 7.461], [-5.807, 5.521, 7.481], [-11.503, 2.278, 7.501], [-1.986, 5.57, 7.511], [-3.801, 2.189, 7.534], [-11.519, 0.026, 8.148], [-9.522, 3.37, 8.211], [-9.603, 9.913, 8.214], [-5.752, 3.282, 8.239], [-7.764, 6.61, 8.235], [-3.921, 6.702, 8.285], [-11.609, 6.705, 8.29], [-1.887, 3.358, 8.367], [-5.77, 9.931, 8.332], [-12.734, 9.762, 10.331], [-8.679, 3.489, 10.398], [-6.294, 3.135, 10.519], [-11.715, 7.536, 10.525], [-9.885, 9.418, 10.52], [-7.99, 6.386, 10.566], [-4.007, 6.962, 10.635], [-1.635, 3.725, 10.731], [-5.904, 9.685, 10.699], [-3.272, 2.002, 11.016], [-9.193, 1.359, 11.104], [-4.394, 4.499, 11.183], [-2.317, 5.704, 11.874], [-5.701, 1.233, 11.738], [-6.01, 6.154, 11.698], [-2.229, 8.165, 11.811], [-7.87, 8.797, 11.763], [-9.746, 7.276, 11.84], [-1.808, 0.217, 11.912], [-11.136, 3.286, 11.903], [-9.287, 4.853, 12.179], [-11.035, 0.877, 12.455], [-5.1, 8.25, 12.563], [-11.741, 6.388, 12.875], [-4.138, 3.094, 13.097], [-8.04, 0.344, 12.93], [-6.527, 4.191, 13.073], [-1.701, 2.314, 13.237], [-8.541, 2.752, 13.798], [-12.038, 8.773, 13.918], [-7.058, 6.701, 13.938], [-1.856, 4.715, 14.216], [-3.481, 0.541, 14.123], [-4.175, 5.651, 13.861], [-5.804, 1.642, 14.099], [-9.476, 7.696, 14.126], [-11.01, 3.725, 14.225], [-3.038, 9.537, 14.267], [-8.538, 4.995, 15.09], [-9.922, 1.022, 15.097], [-7.003, 8.926, 15.092], [-1.887, 7.018, 15.242], [-3.341, 2.885, 15.396], [-4.338, 7.757, 15.504], [-10.865, 5.975, 15.508], [-5.715, 3.955, 15.58], [-9.316, 9.967, 15.46], [-0.755, 1.83, 15.566], [-2.784, 0.186, 16.481], [-7.686, 2.454, 16.22], [-1.188, 4.403, 16.564], [-6.247, 6.337, 16.307], [-11.208, 8.425, 16.348], [-5.23, 1.385, 16.876], [-10.226, 3.337, 16.867], [-3.746, 5.37, 16.868], [-8.713, 7.37, 16.821], [-2.149, 9.392, 16.929], [-6.747, 8.878, 17.667], [-9.808, 0.876, 17.665], [-3.412, 3.012, 17.968], [-8.302, 4.937, 17.643], [-1.868, 6.909, 17.822], [-7.458, -0.019, 17.957], [-1.08, 1.966, 18.023], [-5.945, 4.0, 18.132], [-11.002, 6.009, 18.046], [-4.399, 7.874, 18.112], [-3.462, 0.698, 19.089], [-8.381, 2.664, 18.939], [-1.954, 4.731, 19.256], [-6.887, 6.642, 19.094], [-11.974, 8.578, 19.111], [-6.021, 1.703, 19.261], [-11.11, 3.708, 19.186], [-4.493, 5.695, 19.421], [-9.519, 7.717, 19.175], [-3.011, 9.664, 19.32], [-7.562, 9.24, 20.055], [-10.674, 1.254, 20.002], [-4.193, 3.247, 20.416], [-9.136, 5.205, 20.072], [-2.556, 7.231, 20.448], [-8.277, 0.118, 20.596], [-1.624, 2.323, 20.73], [-6.746, 4.283, 20.874], [-11.57, 6.197, 20.894], [-5.04, 8.367, 20.846]]}, "structure_relaxed_in_r2scan": {"lattice_angstrom": [[-1.923, 9.993, 0.0], [-11.539, 0.0, 0.0], [-1.177, -0.472, 36.008]], "species": ["Ga", "Ga", "Ga", "Ga", "Ga", "Pd", "Pd", "Pd", "Pd", "Pd", "Pd", "Ga", "Pd", "Pd", "Ga", "Ga", "Ga", "Ga", "Pd", "Si", "Pd", "Pd", "Pd", "Pd", "Pd", "Pd", "Pd", "Pd", "Si", "Si", "Si", "Si", "Si", "Pd", "Si", "Si", "Pd", "Si", "Pd", "Pd", "Pd", "Si", "Si", "Si", "Si", "Si", "Si", "Si", "Si", "Si", "Si", "Si", "Si", "Si", "Si", "Si", "Si", "Si", "Si", "Si", "Si", "Si", "Si", "Si", "Si", "Si", "Si", "Si", "Si", "Si", "Si", "Si", "Si", "Si", "Si", "Si", "Si", "Si", "Si", "Si", "Si", "Si", "Si", "Si", "Si", "Si", "Si", "Si", "Si", "Si", "Si", "Si", "Si", "Si", "Si", "Si", "Si", "Si", "Si", "Si", "Si", "Si", "Si", "Si", "Si", "Si", "Si", "Si", "Si", "Si", "Si", "Si", "Si", "Si", "Si", "Si", "Si", "Si", "Si", "Si", "Si", "Si", "Si", "Si", "Si", "Si", "Si", "Si", "Si", "Si", "Si", "Si", "Si", "Si", "Si", "Si", "Si", "Si", "Si", "Si", "Si", "Si", "Si", "Si", "Si", "Si", "Si", "Si", "Si", "Si", "Si", "Si", "Si", "Si", "Si", "Si", "Si", "Si", "Pd", "Si", "Pd", "Si", "Si", "Si", "Pd", "Pd", "Si", "Si", "Si", "Pd", "Pd", "Pd", "Pd", "Si", "Pd", "Pd", "Pd", "Ga", "Ga", "Ga", "Ga", "Ga", "Pd", "Pd", "Pd", "Pd", "Pd", "Pd", "Pd", "Pd", "Pd", "Pd", "Ga", "Ga", "Ga", "Ga", "Ga", "Pd", "Pd", "Pd", "Pd", "Pd", "Pd", "Pd", "Pd", "Pd", "Pd", "Ga", "Ga", "Ga", "Ga", "Ga", "Pd", "Pd", "Pd", "Pd", "Pd", "Pd", "Pd", "Pd", "Pd", "Pd", "Ga", "Ga", "Ga", "Ga", "Ga", "Pd", "Pd", "Pd", "Pd", "Pd", "Pd", "Pd", "Pd", "Pd", "Pd"], "cartesian_positions_angstrom": [[-7.308, 2.999, -14.602], [-2.373, 1.327, -14.419], [-10.848, 8.971, -14.222], [-5.716, 7.255, -14.377], [-12.354, 5.397, -14.129], [-11.139, 0.294, -14.209], [-8.047, 8.157, -14.326], [-3.385, 6.181, -14.033], [-4.904, 2.026, -14.282], [-9.581, 3.94, -14.251], [-5.756, 9.638, -13.212], [-2.439, 8.263, -13.028], [-8.756, 1.391, -13.16], [-1.929, 3.44, -12.93], [-8.486, 6.008, -13.27], [-4.382, 4.101, -13.062], [-6.277, 0.276, -13.039], [-11.104, 2.458, -12.821], [-1.413, 0.685, -12.074], [-8.541, 3.691, -12.049], [-5.277, 7.4, -11.742], [-10.687, 5.202, -12.034], [-11.924, 9.31, -11.607], [-6.707, 2.178, -11.47], [-1.881, 5.939, -11.638], [-3.918, 1.906, -11.487], [-9.57, 7.868, -11.802], [-6.458, 4.962, -11.828], [-7.86, 0.097, -10.671], [-4.998, 9.62, -10.718], [-2.631, 3.784, -10.603], [-7.531, 7.0, -10.794], [-11.547, 7.037, -10.69], [-9.342, 2.094, -10.446], [-11.396, 0.723, -10.302], [-3.982, 5.93, -10.459], [-0.375, 3.101, -10.448], [-5.103, 3.617, -10.35], [-7.388, 9.42, -10.856], [-8.56, 4.842, -9.948], [-2.878, 8.372, -10.533], [-9.64, 10.028, -8.284], [-9.669, 3.313, -8.329], [-5.741, 9.927, -8.39], [-7.707, 6.686, -8.338], [-1.88, 3.327, -8.296], [-11.509, 6.711, -8.327], [-1.962, 10.002, -8.102], [-3.866, 6.608, -8.199], [-5.699, 3.345, -8.119], [-5.737, 1.074, -7.515], [-9.619, 1.128, -7.429], [-7.698, 4.424, -7.508], [-1.984, 1.12, -7.453], [-1.918, 7.74, -7.486], [-9.604, 7.802, -7.48], [-11.525, 4.482, -7.496], [-5.777, 7.748, -7.475], [-3.768, 4.422, -7.382], [-7.693, 4.442, -5.104], [-9.616, 7.773, -5.104], [-9.616, 1.11, -5.104], [-3.846, 4.442, -5.104], [-5.77, 7.773, -5.104], [-5.77, 1.11, -5.104], [-11.539, 4.442, -5.104], [-1.923, 7.773, -5.104], [-1.923, 1.11, -5.104], [-5.77, 5.552, -4.318], [-7.693, 8.883, -4.318], [-7.693, 2.221, -4.318], [-1.923, 5.552, -4.318], [-3.846, 8.883, -4.318], [-3.846, 2.221, -4.318], [-9.616, 5.552, -4.318], [-11.539, 8.883, -4.318], [-11.539, 2.221, -4.318], [-5.77, 5.552, -1.963], [-7.693, 8.883, -1.963], [-7.693, 2.221, -1.963], [-1.923, 5.552, -1.963], [-3.846, 8.883, -1.963], [-3.846, 2.221, -1.963], [-9.616, 5.552, -1.963], [-11.539, 8.883, -1.963], [-11.539, 2.221, -1.963], [-3.846, 6.662, -1.178], [-5.77, 9.993, -1.178], [-5.77, 3.331, -1.178], [-11.539, 6.662, -1.178], [-1.923, 9.993, -1.178], [-1.923, 3.331, -1.178], [-7.693, 6.662, -1.178], [-9.616, 9.993, -1.178], [-9.616, 3.331, -1.178], [-3.846, 6.662, 1.178], [-5.77, 9.993, 1.178], [-5.77, 3.331, 1.178], [-11.539, 6.662, 1.178], [-1.923, 9.993, 1.178], [-1.923, 3.331, 1.178], [-7.693, 6.662, 1.178], [-9.616, 9.993, 1.178], [-9.616, 3.331, 1.178], [-1.923, 7.773, 1.963], [-1.923, 1.11, 1.963], [-3.846, 4.442, 1.963], [-9.616, 7.773, 1.963], [-9.616, 1.11, 1.963], [-11.539, 4.442, 1.963], [-5.77, 7.773, 1.963], [-5.77, 1.11, 1.963], [-7.693, 4.442, 1.963], [-1.923, 7.773, 4.318], [-1.923, 1.11, 4.318], [-3.846, 4.442, 4.318], [-9.616, 7.773, 4.318], [-9.616, 1.11, 4.318], [-11.539, 4.442, 4.318], [-5.77, 7.773, 4.318], [-5.77, 1.11, 4.318], [-7.693, 4.442, 4.318], [-11.539, 8.883, 5.104], [-11.539, 2.221, 5.104], [-1.923, 5.552, 5.104], [-7.693, 8.883, 5.104], [-7.693, 2.221, 5.104], [-9.616, 5.552, 5.104], [-3.846, 8.883, 5.104], [-3.846, 2.221, 5.104], [-5.77, 5.552, 5.104], [-11.552, 8.868, 7.391], [-7.678, 2.181, 7.421], [-9.688, 5.575, 7.448], [-3.855, 8.889, 7.454], [-7.679, 8.843, 7.45], [-5.806, 5.529, 7.476], [-11.52, 2.276, 7.5], [-1.984, 5.562, 7.514], [-3.807, 2.19, 7.526], [-11.523, 0.029, 8.161], [-9.544, 3.37, 8.217], [-9.618, 9.921, 8.194], [-5.764, 3.283, 8.209], [-7.764, 6.623, 8.227], [-3.917, 6.703, 8.288], [-11.612, 6.701, 8.305], [-1.903, 3.353, 8.375], [-5.775, 9.934, 8.307], [-12.752, 9.784, 10.353], [-8.689, 3.502, 10.402], [-6.32, 3.143, 10.479], [-11.702, 7.569, 10.53], [-9.925, 9.441, 10.489], [-7.97, 6.514, 10.563], [-4.034, 6.924, 10.639], [-1.586, 3.748, 10.731], [-5.884, 9.761, 10.675], [-3.187, 2.022, 11.041], [-9.181, 1.372, 11.135], [-4.452, 4.485, 11.202], [-2.356, 5.691, 11.879], [-5.599, 1.303, 11.707], [-6.051, 6.12, 11.717], [-2.225, 8.135, 11.768], [-7.911, 8.884, 11.664], [-9.747, 7.321, 11.892], [-1.773, 0.188, 11.907], [-11.106, 3.342, 11.916], [-9.233, 4.921, 12.175], [-11.007, 0.917, 12.481], [-5.148, 8.252, 12.516], [-11.758, 6.396, 12.856], [-4.104, 3.102, 13.116], [-8.08, 0.291, 12.969], [-6.519, 4.173, 13.152], [-1.674, 2.312, 13.272], [-8.552, 2.738, 13.82], [-12.052, 8.765, 13.946], [-7.054, 6.702, 13.94], [-1.859, 4.693, 14.207], [-3.483, 0.508, 14.11], [-4.141, 5.652, 13.872], [-5.785, 1.608, 14.066], [-9.467, 7.67, 14.163], [-10.98, 3.711, 14.238], [-3.038, 9.505, 14.242], [-8.525, 4.984, 15.102], [-9.918, 1.007, 15.135], [-6.996, 8.907, 15.129], [-1.879, 6.983, 15.255], [-3.323, 2.844, 15.414], [-4.29, 7.73, 15.528], [-10.83, 5.95, 15.534], [-5.668, 3.909, 15.614], [-9.283, 9.945, 15.46], [-0.726, 1.81, 15.586], [-2.793, 0.165, 16.456], [-7.677, 2.438, 16.19], [-1.173, 4.408, 16.536], [-6.225, 6.311, 16.266], [-11.214, 8.407, 16.337], [-5.223, 1.366, 16.882], [-10.214, 3.338, 16.922], [-3.725, 5.354, 16.9], [-8.702, 7.34, 16.863], [-2.149, 9.39, 16.935], [-6.714, 8.855, 17.691], [-9.79, 0.866, 17.684], [-3.398, 3.007, 17.983], [-8.273, 4.898, 17.666], [-1.85, 6.911, 17.834], [-7.469, -0.046, 17.948], [-1.091, 1.99, 18.022], [-5.919, 3.994, 18.14], [-11.001, 6.012, 18.059], [-4.369, 7.884, 18.115], [-3.453, 0.702, 19.1], [-8.343, 2.638, 18.948], [-1.951, 4.757, 19.252], [-6.86, 6.628, 19.071], [-11.976, 8.578, 19.125], [-6.02, 1.681, 19.239], [-11.145, 3.732, 19.239], [-4.493, 5.716, 19.425], [-9.544, 7.713, 19.221], [-3.01, 9.695, 19.314], [-7.574, 9.233, 20.048], [-10.664, 1.28, 20.002], [-4.192, 3.273, 20.406], [-9.136, 5.215, 20.083], [-2.554, 7.226, 20.498], [-8.274, 0.108, 20.635], [-1.599, 2.351, 20.755], [-6.758, 4.282, 20.884], [-11.558, 6.181, 20.968], [-5.031, 8.384, 20.846]]}}], "notes_on_the_results": {"notes": ["in all of its cells the two crystals have mixed, so the interface isn't abrupt: the barrier there is that of the mixed layer found, and not of the contact's own crystal and face, and the interface energy includes the heat of that reaction, as far as this thin cell and short search let it go", "the search could add or remove atoms at the chemical potentials given, as if from a reservoir, and the interface energy includes what that gained; had the two crystals been their only source, with pure elements left over, the same cells would give 0.83 J/m², or less if those elements reacted in turn"]}, "run_times": ["structure search with the learned potential PET-MAD, 2 runs (206 to 237 atoms): 1,273 to 1,460 s each on 16 vCPUs (AMD EPYC).", "r²SCAN relaxation in our DFT code, 2 runs (206 to 237 atoms): 286 to 293 s each on 16 vCPUs (AMD EPYC).", "r²SCAN single point in our DFT code (206 atoms): 878 s on 16 vCPUs (AMD EPYC).", "r²SCAN single point in our DFT code (237 atoms): 179 s on 60 vCPUs (Intel Xeon)."]}